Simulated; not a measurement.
{"formula": "CoI2", "space_group": "P-3m1", "property": "relaxed structure and ground state", "method": {"name": "MS2", "program": "VASP 6.6.1", "in_general": "The crystal is relaxed with density functional theory in VASP, a plane-wave PAW code, using MS2, a meta-GGA functional, with spin. DFT starts from a learned potential's guess (PET-MAD or PET-OMat) where that lies near the starting structure, and from the starting structure too where the guess goes far. A few collinear magnetic orders are tried wherever a moment survives, and the relaxation keeps the starting symmetry unless such an order lowers it. All this is at 0 K, for perfectly ordered crystals, without zero-point energy, spin–orbit coupling, a Hubbard U or long-range dispersion forces. VASP gives the energies, forces and stresses, and our own optimiser moves the atoms and the cell, with the stress corrected for the finite cutoff. In our tests, runs on one structure settled in states up to 0.17 eV per atom apart, and volumes were up to 8% too small.", "caveats": ["Spin–orbit coupling, which is left out, may narrow this gap. In our tests on 207 iodides, pooled over methods from PBE and r²SCAN to hybrids and G₀W₀, it took 0.2 eV off the gap in the median, and up to 0.5."]}, "structure": {"cell": {"a": 4.027, "c": 6.913}, "sites": [["Co", "1a", 0, 0, 0], ["I", "2d", "1/3", "2/3", 0.2209]], "relaxed_in": "MS2", "starting_structure": "a calculated one from the Materials Project", "before_relaxation": {"space_group": "P-3m1", "cell": {"a": 3.892, "c": 6.634}, "sites": [["Co", "1a", 0, 0, 0], ["I", "2d", "1/3", "2/3", 0.2228]]}}, "values": {"volume_Å3_per_atom": 32.37, "density_g_per_cm3": 5.35, "formation_energy_eV_per_atom": -0.212, "band_gap_eV": 1.03, "least_direct_gap_eV": 1.1, "magnetic_order": "antiferromagnetic", "net_spin_moment_μB_per_formula_unit": 0.0, "largest_atomic_spin_moment_μB": 2.52}, "measured": ["Measured at an unlisted temperature: a = 3.960 Å and c = 6.650 Å (Wyckoff, Crystal Structures, volume 1, 1963; COD 9009100). The relaxed volume is 7.5% larger. Only the cell is compared, since that entry's coordinates are uncertain."], "notes_on_the_results": {"notes": ["Relaxed CoI₂: space group P-3m1, 3 atoms in the primitive cell, 32.37 Å³ per atom, 5.35 g/cm³", "Neighbours: Co has 6 I at 2.78 Å [CoI₆ octahedron]. I has 3 Co at 2.78 Å.", "The strongest bonds, judged by their lengths, form layers, and the shortest contact between those is I–I at 4.51 Å.", "Formation energy: −0.212 eV per atom, from ferromagnetic fcc Co (space group Fm-3m, not its usual form) and solid I₂ (space group Cmce).", "Magnetism: antiferromagnetic, with no net moment. Spins are parallel out to 4.03 Å, and opposed in all of the Co–Co pairs at 6.91 Å and in none at 6.98 Å. The spins form alternating (001) layers, 6.9 Å apart. The moments within atomic spheres, whose radii are about 0.4 of each atom's shortest bond and so grow with it, are Co ±2.52, I ±0.13 μB.", "This is the lowest state found from 20 collinear starts. On one structure close to the final one, rougher runs with fewer k-points give the states these energies in meV per Co, by the share of Co–Co pairs that are opposed: this order (none at 4.03 Å and all at 6.91 Å), −3.5; parallel, 0; 2/3 at 4.03 Å and all at 6.91 Å, +23; 2/3 at 4.03 Å and none at 6.91 Å, +223. With each relaxed and with the full k-points, this state lies 2.9 meV per Co below parallel spins.", "Band gap (MS2): 1.03 eV, indirect. The least direct gap is 1.10 eV. That is in the zone of the magnetic cell, which is twice as large as the crystal's primitive cell and folds its bands. Spin–orbit coupling, which is left out, may narrow this gap. In our tests on 207 iodides, pooled over methods from PBE and r²SCAN to hybrids and G₀W₀, it took 0.2 eV off the gap in the median, and up to 0.5."]}, "run_times": {"this_calculation": ["VASP, MS2 single point, 24 runs: from 58 s (3 atoms, 196 k-points, light settings) to 56 min (12 atoms, 49 k-points, spin-polarised, light settings) on 4 vCPUs, summing to 5.6 h.", "VASP, MS2 single point, 2 runs (12 atoms, 48 k-points, spin-polarised, light settings): 6.7 to 12 min each on 16 vCPUs (AMD EPYC).", "The learned potential PET-OMat, finite-difference Hessian to precondition DFT's relaxation, 9 runs: from 8 s to 13 s (both of those: 3 atoms) on 4 vCPUs (AMD EPYC), summing to 90 s.", "VASP, MS2 relaxation, 7 runs (spin-polarised): from 8.0 min (3 atoms, 288 k-points, 5 steps) to 55 min (3 atoms, 243 k-points, 13 steps) on 16 vCPUs (AMD EPYC), summing to 2.7 h.", "VASP, MS2 relaxation, unconverged, 2 runs (3 atoms, spin-polarised, 26 steps): 89 min (128 k-points, cell with vacuum) and 2.0 h (256 k-points) on 16 vCPUs (AMD EPYC).", "VASP, MS2 single point with band energies (6 atoms, 144 k-points, bands at 117 k-points, spin-polarised): 8.3 min on 16 vCPUs (Intel Xeon).", "Together these used 129 vCPU-hours."]}}